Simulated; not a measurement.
{"formula": "LiSrB3S6", "space_group": "Cc", "property": "band gap under pressure", "method": {"name": "r²SCAN, from cells of slightly less and more volume with the shape and atoms relaxed, at 0 K", "program": "dft", "known_error": "In our tests of r²SCAN on nine mostly stiff crystals without moments, the gap's dE/d ln V was on average 1.0 eV from the measured one and its dE/dP 7 meV per GPa, though a soft crystal's error per GPa can be many times that."}, "notes": ["The remaining notes are on the crystal's structure and ground state.", "The gap in r²SCAN is typically 20 to 30% too narrow, by our tests."], "caution": "Some of these results are doubtful; see the notes after them.", "values": {"gap_slope_with_pressure_meV_per_GPa": -43.9, "gap_slope_with_log_volume_eV": 1.03, "least_direct_gap_slope_with_log_volume_eV": 0.75, "hydrostatic_bulk_modulus_GPa": 23.5}, "structure": {"cell": {"a": 15.004, "b": 8.747, "c": 7.938, "beta": 116.83}, "sites": [["Li", "4a", 0, 0.1065, 0], ["Sr", "4a", 0.1612, 0.3802, 0.4601], ["B", "4a", 0.2007, 0.0387, 0.8903], ["B", "4a", 0.3268, 0.3201, 0.9063], ["B", "4a", 0.4226, 0.0068, 0.9948], ["S", "4a", 0.0296, 0.392, 0.0381], ["S", "4a", 0.0872, 0.0488, 0.3564], ["S", "4a", 0.2043, 0.246, 0.8622], ["S", "4a", 0.3058, 0.0892, 0.4465], ["S", "4a", 0.3235, 0.4839, 0.343], ["S", "4a", 0.4422, 0.212, -0.0025]], "relaxed_in": "r²SCAN", "starting_structure": "a measured one from the Crystallography Open Database"}, "ground_state": {"method": "r²SCAN", "program": "dft", "energy_above_hull_meV_per_atom": 0, "band_gap_eV": 3.23, "magnetic_order": "none"}, "notes_on_the_results": {"notes": ["With 2% less and more volume (steps of 0.02 in ln V), and the shape and atoms relaxed, the pressure changes by +0.50 and −0.44 GPa, which is a bulk modulus of 23.5 GPa. Each 1% of volume changes a by 0.15%, b by 0.17% and c by 0.62%, and the angles too.", "The r²SCAN gap changes by −22 meV when squeezed and by +19 meV when stretched, so dE/d ln V is 1.03 eV and dE/dP is −43.9 meV per GPa.", "The least direct gap changes by −15 meV when squeezed and by +15 meV when stretched, so its dE/d ln V is 0.75 eV and its dE/dP is −31.7 meV per GPa.", "A slope of under 1 eV in the volume is within the method's error, so even its sign is unsure."]}, "run_times": {"this_property": ["r²SCAN relaxation in a fixed cell, 7 runs (22 atoms, 105 k-points): from 31 s (3 steps) to 99 s (7 steps) on 16 vCPUs (AMD EPYC), summing to 6.3 min.", "r²SCAN single point with band energies, 3 runs (22 atoms, 24 k-points, bands at 37 k-points): 17 to 20 s each on 16 vCPUs (AMD EPYC), summing to 56 s.", "Together these used 1.9 vCPU-hours."]}}